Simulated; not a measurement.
{"material": "amorphous SiO₂/largely crystalline HfO₂ with an oxide layer of 75% Ga and 25% Al", "family": "dipole layers between amorphous silica and largely crystalline hafnia", "design": {"dopant": "Al", "codopant": "Ga", "share": 75}, "added_cations_1e14_per_cm2": {"Al": 1.81, "Ga": 5.44}, "method": "Learned potentials made this structure. NEP89 quenched the two films, and PET-MAD relaxed them, and then, with every mass set to 25 u, melted the middle of the stack at 5000 K, held it at 3200 K for 4.5 ps, cooled it to 1400 K in 9 ps and then to 100 K, and relaxed it. r²SCAN at 500 eV (PAW, Γ point, dipole correction) then relaxed it for up to 12 steps, towards 0.12 eV/Å. Atoms tagged 0 stayed where the potentials put them, and those tagged 2 moved as one body. The undoped stacks' and crystalline oxides' values were calculated beforehand in the DFT code, with the same PAW files. A threshold shift is the vacuum step of a blank, which is the same stack with a layer of HfO₂, less this stack's.", "check_against_measurements": "This method missed its check: for six elements, differences between mean shifts were 0.32 V off, where 0.25 was allowed and predicting no change gives 0.44. That supports a large change's direction, and not its size. The other quantities are unchecked. Measured with Al alone, in other stacks: +40 mV for each 10¹⁴/cm² (Suarez-Segovia et al., IEEE Electron Device Letters), and +0.12 V for 0.56 nm of its oxide (Zheng et al., IEEE Transactions on Electron Devices, 2022). No measured shift was compared for Ga.", "limits": "There is no silicon channel, gate metal or fixed charge, and the layer was put at the interface by hand. The potentials have no explicit long-range electrostatics. PET-MAD's energies favour large dipoles more than r²SCAN's do, so it probably exaggerates differences between layers. The slab's free faces can set its gap. The melt's height is fixed by an assumed volume for each oxide, which the added thickness mostly repeats.", "note": "This is one small glass. Its step scatters from glass to glass by 0.6 to 1.2 V, depending on the layer, so only the mean of many is a prediction. A state's shares are as the DFT code divides it among the atoms, and another division would give other shares.", "zero_of_the_shifts": "The blank only adds HfO₂ to HfO₂, which should shift nothing, yet its vacuum step lies 0.26 ± 0.05 V from that of the stack with no layer, for an unknown cause. So the zero of these shifts is unsure by about that much, and those from the blank were mostly more negative than the measured ones.", "threshold_shift_of_all_cells_V": {"mean": 0.098, "standard_error": 0.073, "cells": 128, "mean_from_the_stack_with_no_layer": 0.363}, "r2SCAN": {"vacuum_step_hafnia_less_silica_eV": -2.461, "slab_gap_eV": 3.64, "highest_filled_state_shares": {"Si": 0.02, "O": 0.96, "Hf": 0.0, "Ga": 0.01, "Al": 0.01}, "lowest_empty_state_shares": {"Si": 0.0, "O": 0.41, "Hf": 0.58, "Ga": 0.01, "Al": 0.0}, "threshold_shift_V": 0.677, "largest_force_left_eV_per_angstrom": 0.073, "dopants": {"Al": {"effective_coordination_number": 4.1, "oxygen_bond_angstrom": 1.809, "share_of_its_oxygens_on_Si": 0.44, "share_of_its_oxygens_on_Hf": 0.33}, "Ga": {"effective_coordination_number": 3.91, "oxygen_bond_angstrom": 1.852, "share_of_its_oxygens_on_Si": 0.37, "share_of_its_oxygens_on_Hf": 0.53}}, "Si_O_Si_bridges": 42, "oxygens_on_one_Si": 12, "O_O_bonds": 0}, "structure_from_the_learned_potentials": {"cell_angstrom": [10.5, 10.5, 29.0], "elements": "Si Si Si O O Si O Si O O O O O Si O Si O Si O O O Si O O Si O O O O O Si Si Si O Si Si O Si O O O O Si O Si O O O O O Si Si O O O Si Si O O O Si O O Si O O O O O O O O O O Hf O Hf Hf Hf O O Hf O O O O O O Hf Hf O Hf Hf O O Hf Hf O O Hf Hf Hf O O O Hf O Hf O Hf Hf O O O O O Hf O O Hf O O O O O O O O O O Hf O O O O O Hf O O Hf O O O Hf O Ga O O O Ga Ga O O Al Ga O Al O Ga O Ga O O O", "tags": "01111111100001010101110111110010001100111110011111000000000100001001011121112222112112211221212212122121211122121112112211112121121122212122222111111111111111111111", "positions_angstrom": [[6.223, 4.49, 6.759], [6.09, 4.364, 9.837], [10.045, 1.238, 13.572], [3.908, 2.624, 12.778], [4.376, 6.105, 16.243], [0.737, 5.777, 11.179], [0.819, 5.08, 9.674], [0.35, 8.856, 13.609], [9.71, 6.312, 11.329], [4.187, 0.811, 6.108], [7.568, 8.087, 6.21], [6.368, 3.982, 8.287], [7.666, 4.291, 6.011], [3.274, 7.866, 11.429], [9.73, 7.758, 7.691], [5.145, 2.248, 13.73], [4.166, 2.169, 8.302], [7.32, 0.726, 11.969], [9.373, 4.705, 7.945], [9.999, 2.34, 14.791], [6.1, 1.248, 12.893], [0.78, 2.148, 10.977], [4.89, 8.663, 6.563], [5.999, 8.556, 17.783], [8.101, 8.348, 14.855], [5.244, 5.729, 9.663], [6.84, 9.854, 11.155], [7.742, 1.371, 10.487], [3.679, 10.112, 8.402], [10.27, 10.38, 7.419], [7.345, 10.464, 9.669], [9.988, 9.17, 8.432], [6.169, 7.696, 7.019], [6.127, 0.39, 8.584], [5.748, 7.211, 9.931], [3.837, 2.496, 11.153], [9.416, 6.224, 5.662], [9.2, 7.764, 6.156], [0.463, 2.1, 12.571], [1.646, 8.203, 14.363], [4.164, 7.615, 12.778], [0.242, 8.978, 11.964], [1.14, 9.564, 10.682], [8.571, 9.499, 9.11], [10.389, 3.931, 8.958], [4.389, 7.995, 10.258], [8.624, 0.813, 12.936], [7.421, 4.542, 10.701], [2.612, 9.355, 11.291], [7.015, 8.832, 13.772], [9.216, 4.729, 6.315], [3.746, 9.859, 6.782], [6.428, 7.874, 8.642], [5.076, 3.48, 6.153], [2.205, 9.547, 6.241], [0.645, 10.102, 6.086], [0.906, 2.618, 6.416], [0.977, 9.071, 9.053], [0.717, 1.18, 5.614], [4.997, 3.438, 10.593], [3.995, 2.358, 6.682], [5.842, 6.102, 6.721], [2.51, 2.918, 6.29], [4.596, 0.791, 9.065], [4.302, 1.011, 10.625], [0.59, 2.769, 8.036], [10.373, 3.712, 5.739], [0.73, 0.612, 10.496], [10.183, 8.895, 5.39], [9.537, 8.042, 14.161], [8.881, 4.786, 13.443], [6.851, 7.251, 11.121], [9.714, 4.674, 21.787], [2.815, 3.557, 17.258], [8.118, 4.894, 18.112], [9.689, 3.351, 17.676], [0.965, 0.539, 22.08], [6.214, 8.447, 23.177], [2.71, 3.201, 23.18], [6.214, 9.921, 21.788], [7.619, 3.359, 19.236], [9.847, 7.359, 19.537], [6.213, 1.949, 21.595], [7.454, 6.93, 15.533], [8.267, 9.274, 16.164], [4.462, 1.904, 23.553], [0.963, 1.909, 23.553], [4.358, 0.738, 19.983], [6.075, 2.102, 19.492], [9.713, 3.203, 23.18], [2.715, 9.924, 21.794], [0.952, 4.633, 17.56], [6.21, 3.2, 23.179], [6.732, 5.978, 13.114], [0.963, 7.157, 23.553], [9.716, 8.452, 23.182], [4.388, 9.866, 18.322], [2.714, 1.951, 21.594], [6.054, 0.575, 18.134], [4.463, 0.537, 22.079], [4.461, 5.786, 22.073], [7.863, 10.144, 17.893], [6.216, 7.198, 21.591], [4.485, 6.038, 19.808], [7.959, 1.904, 23.551], [3.074, 7.69, 15.708], [7.952, 6.076, 19.92], [2.661, 2.1, 19.482], [7.964, 7.154, 23.546], [0.962, 5.79, 22.077], [6.228, 7.347, 19.49], [0.959, 4.351, 23.606], [1.055, 3.318, 19.259], [0.989, 0.888, 19.97], [4.387, 8.539, 19.79], [4.462, 4.345, 23.601], [9.859, 1.968, 19.449], [0.734, 4.759, 15.622], [9.719, 1.953, 21.596], [2.714, 8.45, 23.18], [8.153, 8.552, 19.166], [6.274, 5.902, 17.973], [5.342, 3.115, 17.301], [8.0, 0.862, 19.878], [7.962, 4.347, 23.602], [0.968, 6.083, 20.039], [9.716, 9.924, 21.793], [0.882, 8.536, 19.318], [3.212, 1.019, 17.731], [6.212, 4.671, 21.788], [2.521, 7.433, 19.457], [9.673, 0.723, 17.823], [4.465, 7.152, 23.546], [2.712, 7.201, 21.593], [9.724, 7.203, 21.594], [2.981, 8.541, 17.534], [7.962, 5.786, 22.075], [4.71, 8.575, 15.414], [2.71, 4.673, 21.791], [7.963, 0.536, 22.08], [4.465, 9.594, 23.604], [7.962, 9.596, 23.605], [0.966, 9.599, 23.61], [4.308, 4.926, 18.065], [4.505, 1.7, 15.139], [0.104, 4.457, 13.937], [0.254, 10.409, 14.15], [9.833, 5.997, 17.967], [2.477, 5.977, 17.979], [7.444, 5.132, 14.53], [6.599, 2.814, 15.992], [1.081, 4.823, 12.473], [6.135, 3.438, 14.313], [3.85, 2.253, 16.648], [9.378, 1.977, 16.44], [2.287, 2.723, 10.745], [8.09, 5.731, 11.801], [4.356, 3.331, 19.551], [6.014, 7.674, 12.777], [7.655, 1.419, 16.339], [5.822, 7.343, 16.33], [2.015, 6.852, 11.185], [10.091, 2.998, 10.276], [7.684, 4.339, 16.187]]}, "structure_after_r2SCAN": {"cell_angstrom": [10.5, 10.5, 29.0], "elements": "Si Si Si O O Si O Si O O O O O Si O Si O Si O O O Si O O Si O O O O O Si Si Si O Si Si O Si O O O O Si O Si O O O O O Si Si O O O Si Si O O O Si O O Si O O O O O O O O O O Hf O Hf Hf Hf O O Hf O O O O O O Hf Hf O Hf Hf O O Hf Hf O O Hf Hf Hf O O O Hf O Hf O Hf Hf O O O O O Hf O O Hf O O O O O O O O O O Hf O O O O O Hf O O Hf O O O Hf O Ga O O O Ga Ga O O Al Ga O Al O Ga O Ga O O O", "tags": "01111111100001010101110111110010001100111110011111000000000100001001011121112222112112211221212212122121211122121112112211112121121122212122222111111111111111111111", "positions_angstrom": [[6.223, 4.49, 6.759], [6.077, 4.381, 9.821], [10.032, 1.23, 13.487], [3.809, 2.628, 12.693], [4.266, 6.127, 16.016], [0.71, 5.796, 11.139], [0.816, 5.088, 9.652], [0.243, 8.85, 13.488], [9.689, 6.335, 11.301], [4.187, 0.811, 6.108], [7.568, 8.087, 6.21], [6.368, 3.982, 8.287], [7.666, 4.291, 6.011], [3.235, 7.877, 11.41], [9.73, 7.758, 7.691], [5.07, 2.261, 13.6], [4.166, 2.169, 8.302], [7.299, 0.751, 11.912], [9.373, 4.705, 7.945], [9.959, 2.354, 14.683], [6.068, 1.279, 12.812], [0.783, 2.163, 10.919], [4.89, 8.663, 6.563], [5.86, 8.602, 17.584], [8.026, 8.35, 14.772], [5.21, 5.737, 9.667], [6.82, 9.871, 11.124], [7.748, 1.383, 10.442], [3.679, 10.112, 8.402], [10.27, 10.38, 7.419], [7.35, 10.468, 9.641], [9.988, 9.17, 8.432], [6.169, 7.696, 7.019], [6.127, 0.39, 8.584], [5.723, 7.219, 9.912], [3.798, 2.516, 11.07], [9.416, 6.224, 5.662], [9.2, 7.764, 6.156], [0.494, 2.078, 12.518], [1.533, 8.152, 14.184], [4.11, 7.606, 12.764], [0.157, 9.008, 11.857], [1.132, 9.589, 10.643], [8.571, 9.499, 9.11], [10.389, 3.931, 8.958], [4.373, 8.013, 10.26], [8.596, 0.826, 12.88], [7.41, 4.565, 10.67], [2.579, 9.367, 11.305], [6.91, 8.869, 13.74], [9.216, 4.729, 6.315], [3.746, 9.859, 6.782], [6.428, 7.874, 8.642], [5.076, 3.48, 6.153], [2.205, 9.547, 6.241], [0.645, 10.102, 6.086], [0.906, 2.618, 6.416], [0.977, 9.071, 9.053], [0.717, 1.18, 5.614], [5.001, 3.436, 10.576], [3.995, 2.358, 6.682], [5.842, 6.102, 6.721], [2.51, 2.918, 6.29], [4.596, 0.791, 9.065], [4.264, 1.013, 10.614], [0.59, 2.769, 8.036], [10.373, 3.712, 5.739], [0.75, 0.637, 10.43], [10.183, 8.895, 5.39], [9.429, 8.035, 14.025], [8.78, 4.757, 13.332], [6.852, 7.286, 11.076], [9.499, 4.733, 21.552], [2.632, 3.584, 17.076], [7.929, 4.936, 17.93], [9.502, 3.401, 17.512], [0.75, 0.598, 21.845], [5.999, 8.506, 22.942], [2.495, 3.26, 22.944], [5.999, 9.98, 21.552], [7.419, 3.399, 19.051], [9.647, 7.427, 19.302], [5.999, 2.008, 21.359], [7.369, 6.942, 15.452], [8.241, 9.279, 16.065], [4.247, 1.963, 23.317], [0.749, 1.968, 23.317], [4.158, 0.776, 19.743], [5.853, 2.157, 19.253], [9.499, 3.262, 22.944], [2.5, 9.983, 21.558], [0.764, 4.713, 17.418], [5.996, 3.259, 22.944], [6.663, 6.025, 13.034], [0.749, 7.216, 23.318], [9.502, 8.511, 22.946], [4.207, 9.895, 18.056], [2.499, 2.01, 21.359], [5.866, 0.626, 17.895], [4.249, 0.596, 21.844], [4.247, 5.845, 21.837], [7.684, 10.201, 17.718], [6.002, 7.257, 21.355], [4.274, 6.088, 19.591], [7.745, 1.964, 23.315], [2.955, 7.688, 15.518], [7.759, 6.124, 19.712], [2.465, 2.137, 19.241], [7.75, 7.214, 23.311], [0.748, 5.85, 21.841], [6.042, 7.401, 19.27], [0.745, 4.41, 23.37], [0.872, 3.364, 19.069], [0.792, 0.938, 19.75], [4.198, 8.594, 19.552], [4.248, 4.405, 23.365], [9.666, 2.025, 19.24], [0.58, 4.804, 15.493], [9.505, 2.013, 21.36], [2.5, 8.509, 22.944], [7.952, 8.605, 19.01], [6.083, 5.935, 17.788], [5.161, 3.144, 17.148], [7.797, 0.899, 19.657], [7.747, 4.406, 23.366], [0.773, 6.121, 19.784], [9.501, 9.983, 21.557], [0.687, 8.59, 19.105], [3.017, 1.046, 17.499], [5.998, 4.73, 21.552], [2.329, 7.495, 19.217], [9.51, 0.765, 17.653], [4.25, 7.212, 23.311], [2.498, 7.26, 21.357], [9.51, 7.262, 21.358], [2.779, 8.569, 17.335], [7.748, 5.845, 21.84], [4.554, 8.676, 15.324], [2.496, 4.733, 21.555], [7.749, 0.595, 21.844], [4.251, 9.653, 23.369], [7.748, 9.655, 23.37], [0.751, 9.659, 23.374], [4.127, 4.974, 17.858], [4.459, 1.716, 15.024], [-0.002, 4.432, 13.814], [0.195, 10.386, 14.082], [9.626, 6.058, 17.754], [2.322, 6.041, 17.731], [7.319, 5.092, 14.394], [6.413, 2.797, 15.845], [1.049, 4.826, 12.42], [6.006, 3.489, 14.169], [3.671, 2.292, 16.457], [9.225, 2.018, 16.279], [2.264, 2.772, 10.641], [8.056, 5.779, 11.74], [4.142, 3.382, 19.362], [5.96, 7.716, 12.696], [7.516, 1.431, 16.143], [5.697, 7.388, 16.12], [1.983, 6.868, 11.154], [10.067, 3.013, 10.273], [7.506, 4.321, 16.052]]}, "run_times": ["melt and quench of 2 cells with the learned potential PET-MAD, 64 runs (164 atoms): 2,758 to 4,999 s each on 4 vCPUs (AMD EPYC, Intel Xeon).", "r²SCAN relaxation, 128 runs (164 atoms): 114 to 558 s each on 16 vCPUs (AMD EPYC, Intel Xeon).", "HSE06 single point, 4 runs (164 atoms): 427 to 525 s each on 16 vCPUs (AMD EPYC)."]}